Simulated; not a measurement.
{"formula": "YAgTe2", "space_group": "P-42_1m", "property": "point defect", "of": {"defect": "F on Te's site"}, "method": {"name": "r²SCAN+rVV10 supercell at one k-point, searched from several starting structures in PBEsol, corrected for its size, and set against HSE06's band edges", "program": "VASP 6.6.1, with our DFT code for the band edges and the permittivity, and pydefect 0.10.1 for the correction", "known_error": "Twenty donors' levels were 0.15 eV from measured ones on average, but the seven deeper than 0.1 eV were 0.4 off and the worst 1.4; formation energies were 0.5 eV off for Schottky and Frenkel pairs, nearly all in halides, and a like calculation of neutral oxygen vacancies was 0.8 eV off."}, "notes": ["Charges from +1 to −1 were calculated, in a supercell of 48 atoms whose images lie 10.1 Å apart. There, at one mean-value k-point, away from Γ, VASP relaxed twelve defect structures with PBEsol, and then, with r²SCAN+rVV10, the best at each charge that the defect held. A relaxation stops, often at its first step in the second functional, once it is predicted to gain under 4 meV more in the first or 8 meV in the second, and that gain is counted. One that runs out of steps may have up to 50 meV left. The size correction (after Kumagai and Oba) uses a static permittivity of 16.3 to 17.8 by axis.", "F₂ is taken as no richer than at 1000 K and 1 bar, and all else is at 0 K.", "Only the nearest neighbours are listed, so longer bonds may be left out.", "The remaining notes are on the crystal's structure and ground state.", "r²SCAN+rVV10 puts Cu's and Ag's filled d levels too high, so such a compound's gap is typically 0.6 to 1.1 eV too narrow, and can close."], "caution": "The crystal's structure or ground state is in some doubt; see the notes after the results.", "values": {"host_band_gap_eV": 1.45, "stable_charges": [1, -1], "further_charges_may_be_stable": true, "transition_levels": [{"charges": "+1/-1", "above_valence_band_eV": 1.2, "below_conduction_band_eV": 0.25}], "formation_energy_with_fermi_level_at_valence_band_top_eV": {"+1": 1.5, "0": 2.7, "-1": 3.89}, "formation_energy_with_fermi_level_in_mid_gap_eV": 2.22, "growth_for_these_energies": {"favours_the_defect": "most", "chemical_potentials_from_elements_at_0_K_eV": {"F": -4.78, "Te": -0.24}, "in_equilibrium_with": ["elemental Ag", "solid Ag₂Te from the Materials Project", "solid Y₂Te₃ from the Materials Project", "solid YF₃ from the Materials Project"]}, "capture_of_a_carrier": {"charge_before": -1, "captures": "hole", "zero_phonon_line_eV": 1.19, "relaxation_energy_eV": 0.38, "mean_phonon_energy_meV": 18, "huang_rhys_factor": 20.6, "classical_barrier_to_nonradiative_capture_eV": 0.44, "emission_peak_if_radiative_eV": 0.81, "emission_width_at_300_K_eV": 0.34}}, "structure": {"cell": {"a": 7.114, "c": 4.633}, "sites": [["Ag", "2a", 0, 0, 0], ["Y", "2c", 0, 0.5, 0.2001], ["Te", "4e", 0.2026, 0.7026, 0.7129]], "relaxed_in": "r²SCAN+rVV10", "starting_structure": "a calculated one from the Materials Project"}, "ground_state": {"method": "r²SCAN+rVV10", "program": "our DFT code", "energy_above_hull_meV_per_atom": 2, "magnetic_order": "none"}, "notes_on_the_results": {"notes": ["Aligned by the mean electrostatic potential, HSE06's valence-band top lies 0.23 eV below r²SCAN+rVV10's, and its conduction-band bottom 0.15 eV above r²SCAN+rVV10's, whose gap is 1.06 eV with the supercell's settings. These values leave out spin–orbit coupling, which narrows the ground state's gap by 0.03 eV. Unless it is said below, a deep level stays put while those edges move, so its depth changes by that edge's shift.", "The level (+1/−1) takes more than one electron at once, but there the charge 0 lies 0.01 eV higher, so near that a negative U isn't shown.", "At a charge of +1, it has 2 Y at 2.21 to 2.27 Å, where Te had 2 Ag at 2.88 Å and 3 Y at 3.02 to 3.13 Å (of which 2 Ag are now 3.75 to 3.91 Å away and 1 Y is now 3.93 Å away), and lies 0.8 Å off the site, and 2 Ag atoms have moved 0.7 to 0.9 Å away from the defect's site. At a charge of −1, it has 2 Y at 2.16 to 2.20 Å, where Te had 2 Ag at 2.88 Å and 3 Y at 3.02 to 3.13 Å (of which 2 Ag are now 3.32 to 3.86 Å away and 1 Y is now 3.94 Å away), and lies 1.1 Å off the site, and one Ag atom has moved 0.8 Å away from the defect's site.", "These energies put the crystal 2 meV per atom above its competing phases of other formulas, which is within the functional's error, so it is taken as level with them, which narrows the chemical potentials' range or fixes them.", "At a charge of −1 the defect can capture a hole from the valence-band top, which frees 1.19 eV. The atoms then move, by 5.2 amu^½ Å in mass-weighted distance, and give 0.38 eV to phonons, so the emission peaks at 0.81 eV. Of that relaxation, 0.07 eV is the correction for the cell's size, mostly for the ions' polarisation beyond it. The motion and its forces are only those within the cell. By the forces that set off that motion, the phonons' mean energy is 18 meV, and so the Huang–Rhys factor is 21. That makes the band 0.19 eV wide at half its height in the cold, and 0.34 eV at 300 K. The two states' parabolas cross 0.44 eV up, which is the classical barrier to capture without light. Any error in HSE06's gap passes into these energies. This capture is at the level (0/−1), 1.19 eV above the valence-band top and 0.26 eV below the conduction-band bottom. That isn't among the levels above, since the state at a charge of 0 misses being stable by 0.01 eV where it comes nearest. In that state, with one unpaired electron and 63% of the atoms' spin on two Y and one Ag, it has 2 Y at 2.20 Å, where Te had 2 Ag at 2.88 Å and 3 Y at 3.02 to 3.13 Å (of which 2 Ag are now 3.40 to 3.95 Å away and 1 Y is now 3.94 Å away), and lies 1.0 Å off the site, and one Ag atom has moved 0.9 Å away from the defect's site. Stiff modes rule the phonons' mean energy, so the Huang–Rhys factor is a lower bound. In our tests in GaN, this method's emission peaks were 0.15 to 0.9 eV too low.", "The remaining notes are on the crystal's structure and ground state.", "Only estimates put some other structures of this formula higher, so one may still be lower. They rest on stored DFT results in our DFT code's r²SCAN, shifted by a fit to the scale of our DFT code's r²SCAN+rVV10. Only the shift depends on structures that a learned potential relaxed."]}, "run_times": {"this_property": ["Our DFT code, r²SCAN single point, 2 runs (8 atoms): 10 s (48 k-points) and 25 s (160 k-points) on 4 vCPUs.", "Our DFT code, r²SCAN single point with band energies, 5 runs (8 atoms): from 9 s (48 k-points, bands at 6 k-points) to 16 s (48 k-points, bands at 46 k-points) on 4 vCPUs, summing to 64 s.", "Our DFT code, HSE06 single point with band energies (8 atoms, 64 k-points, bands at 2 k-points): 65 s on 16 vCPUs (AMD EPYC).", "Our DFT code, r²SCAN DFPT Γ-point phonons, permittivity and Born charges with their ground state (8 atoms, 90 k-points, further k-points of its own for the field's response): 65 s on 16 vCPUs (AMD EPYC).", "pydefect, finite-size charge corrections, 11 runs: 2 to 3 s each on 4 vCPUs, summing to 23 s.", "Its runs, timed or not, include those on the perfect crystal, and any on an element, but not those behind its hull of competing phases."]}}